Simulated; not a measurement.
{"formula": "Ag7Au3Sn", "space_group": "P3m1", "property": "band gap", "method": {"name": "HSE06, without phonons or spin–orbit coupling", "program": "dft", "known_error": "In our tests HSE06 closed several narrow gaps, of up to 0.3 eV, and an optical one of 0.75 eV. A zero can also be false where the real crystal has a lower symmetry."}, "values": {"band_gap_eV": 0.0, "band_gap_with_spin_orbit_eV": null}, "structure": {"cell": {"a": 5.804, "c": 7.092}, "sites": [["Ag", "1a", 0, 0, 0], ["Ag", "3d", 0.5032, 0.4968, 0.0039], ["Ag", "3d", 0.8317, 0.1683, 0.6641], ["Au", "3d", 0.1649, 0.8351, 0.3283], ["Sn", "1b", "1/3", "2/3", 0.6554]], "relaxed_in": "r²SCAN", "starting_structure": "a calculated one from the Alexandria database"}, "ground_state": {"method": "r²SCAN", "program": "dft", "energy_above_hull_meV_per_atom": 99, "band_gap_eV": 0.0, "band_gap_with_spin_orbit_eV": 0.0, "magnetic_order": "none"}, "notes_on_the_results": {"notes": ["HSE06 with spin–orbit coupling wasn't run, since so plain a metal would have no gap with it either."]}, "run_times": {"this_property": ["HSE06 single point with band energies (11 atoms, 100 k-points, bands at 8 k-points): 2.2 min on 16 vCPUs (Intel Xeon)."]}}